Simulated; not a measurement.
{"formula": "SrMnNiP2", "space_group": "I-4m2", "property": "optical response and colour of a metal", "method": {"name": "r²SCAN", "program": "dft", "known_error": "In our tests on 21 metals, its reflectance near 633 nm missed the measured one by 4 percentage points in the median, but by 19 to 28 in copper, TiN and AuAl₂, and in an earlier test by 38 in VN."}, "notes": ["The spectrum is that of independent particles, without local fields or spin–orbit coupling. The free electrons' damping isn't calculated, but taken as 0.1 eV. The transitions between bands are smeared by 0.1 eV, and their lifetimes, which would smooth peaks and dips, are left out.", "A reflectance is a flat surface's at normal incidence, and the colour is that of its mirror reflection in daylight. They and ε are means over polarisations. The film is free-standing and has that mean ε, and the sunlight is AM1.5G. The sphere is far smaller than the wavelength, and a value for a range is a mean over photon energy. The dip is the lowest clear local minimum from 390 to 750 nm, and its place is only rough.", "These are the figures of the magnetic order that is given, and can change much with that order. The plasma energy and colour can be far off if the moments are false.", "The lowest plasmon is taken as the first energy at which ε₁ rises through zero with an ε₂ under 2, or under 5 if that zero is sharp. The strongest peak of energy loss can lie far higher. Over 8 eV ε₁ often grazes zero, so the plasmon can be many eV wide, and another zero could have counted. Its energy hasn't been tested against measurement.", "The remaining notes are on the crystal's structure and ground state.", "r²SCAN can give a metal moments that are too large, or that the real one lacks, and can choose the wrong order."], "structure": {"cell": {"a": 3.894, "c": 11.815}, "sites": [["Sr", "2a", 0, 0, 0], ["Mn", "2c", 0, 0.5, 0.25], ["Ni", "2d", 0, 0.5, 0.75], ["P", "4e", 0, 0, 0.3542]], "relaxed_in": "r²SCAN", "starting_structure": "a calculated one from the Open Quantum Materials Database"}, "values": {"unscreened_plasma_energy_of_free_electrons_eV": 3.43, "least_unscreened_plasma_energy_over_polarisations_eV": 2.86, "polarisation_of_plasmon_and_onset": "across c", "lowest_plasmon_eV": 16.0, "interband_onset_eV": null, "reflectance_percent": {"450 nm": 36, "550 nm": 42, "633 nm": 36, "650 nm": 35}, "permittivity_at_633_nm": {"ε1": 5.2, "ε2": 9.8}, "dip_in_reflectance": {"wavelength_nm": 490, "reflectance_percent": 32}, "interband_ε2": {"0.5 eV": 20, "0.75 eV": 19, "1 eV": 16, "1.25 eV": 11, "1.5 eV": 10, "2 eV": 10, "3 eV": 7.0, "5 eV": 7.4}, "colour_CIELAB": {"L*": 69, "a*": -3, "b*": 5, "C*": 6}, "sunlight_absorbed_by_an_opaque_piece_percent": 57, "daylight_through_a_10_nm_film_percent": 40, "width_of_hyperbolic_range_eV": 0.0, "absorption_of_a_small_sphere_in_water_um2_per_um3": {"400 to 700 nm": 20, "700 to 1350 nm": 11}, "mean_interband_ε2_from_800_to_2500_nm": 15}, "ground_state": {"method": "r²SCAN", "program": "dft", "energy_above_hull_meV_per_atom": 38, "magnetic_order": "ferromagnetic"}, "notes_on_the_results": {"notes": ["The free electrons' plasma energy is 3.43 eV (3.7 across c and 2.9 along c). The plasmon is given for light polarised across c, where the crystal conducts best. That polarisation's ε₁ first rises through zero at 1.27 eV, but with an ε₂ of 11 that is too damped to count as a plasmon. The lowest zero that is sharp, or has little loss, is the plasmon at 16.00 eV.", "Up to 8 eV, the mean ε₂ of the transitions between bands has local peaks of 12 at 2.2 eV and 7.9 at 4.5 eV. For light polarised across c, the ε₂ of the transitions between bands is already over 1 at 0.3 eV, the lowest energy that is looked at, so no onset is given. A clear window, in which it stays under 1 just above the plasmon, is looked for only where the plasmon lies under 5 eV.", "At 633 nm, depending on the polarisation, it reflects 37% across c and 33% along c, a contrast of 4 points.", "Between 0.5 and 5 eV, a small sphere of it in water absorbs with its most prominent peak at 3.40 eV, where its cross-section for each volume is 33 μm² per μm³ and ε is 1.7 + 6.5i for the polarisation that absorbs most. By 5 eV that cross-section has risen further, to 47. The sphere's plasmon needs ε₁ near −3.5 and a small ε₂.", "From 6.66 eV to 7.34 eV, ε₁ is negative for one polarisation and positive for another, and that is the widest of several such stretches. But to count as hyperbolic it has to be larger in size than ε₂ in both, and no such range is 0.05 eV wide. Within that stretch it comes nearest at 7.08 eV, where ε is 1.6 + 3.6i across c and −0.89 + 5.1i along c."]}, "run_times": {"this_property": ["r²SCAN single point with independent-particle optics (5 atoms, 1,568 k-points, 784-point k-mesh for the optics, 72 bands, k·p interpolation between the k-points, spin-polarised): 1.9 min on 4 vCPUs (AMD EPYC)."]}}